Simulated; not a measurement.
{"formula": "RbSn2VBr8", "space_group": "P-1", "property": "relaxed structure and formation energy", "method": {"name": "r²SCAN+U+rVV10 (U = 1 eV on V)", "program": "dft", "known_error": "On oxides and halides with a U in our tests, it missed measured formation enthalpies by 0.03 eV per atom and volumes by 2% on average. Its competing phases and elements may have used any of our builds. Put on one zero, their energies agreed within 0.13 meV per atom in nine of ten, but about one magnetic run in fifty ended in another state."}, "notes": ["A learned potential took the relaxation's first steps, and DFT finished it. No distortion of lower symmetry was looked for, except any that an order of spins or orbitals brings, so the crystal may be unstable against one.", "The values with spin–orbit coupling rest on a further run, with no atom moved and the spins started along c. All the others leave it out.", "The hull is built from a list of measured and predicted phases of these elements, in the same method. Most of those were relaxed by a learned potential and then loosely by DFT, which in a few left the potential's cell as it was.", "The energies of the metals with a U, and of O₂, F₂ and Cl₂, each have a shift that is fitted to measured formation enthalpies.", "A label such as Br1 counts that element's sites, in the structure's order.", "Our list of phases has no other structure of this formula, so none was compared.", "In our tests on five chlorides and bromides, the gap in r²SCAN with a U was up to 1.5 eV too narrow.", "r²SCAN+U+rVV10 can choose the wrong magnetic order, or give one to a crystal that really has none."], "caution": "Some of these results are doubtful; see the notes after them.", "values": {"formation_energy_eV_per_atom": -1.099, "energy_above_hull_meV_per_atom": 40, "band_gap_eV": 0.97, "gap_is_direct": false, "least_direct_gap_eV": 1.08, "density_g_per_cm3": 4.33, "volume_Å3_per_atom": 32.41, "magnetic_order": "ferromagnetic", "kind_of_order_is_decided_in_this_method": false, "net_moment_μB_per_formula_unit": 2.0, "formation_energy_with_spin_orbit_eV_per_atom": -1.092, "band_gap_with_spin_orbit_eV": 0.95, "dimensions_of_bonding": 3, "is_polar": false, "nearest_neighbours_Å": {"V–Br": 2.52, "Sn–Br": 2.72, "Rb–Br": 3.41}, "neighbours": {"Rb": "10 Br at 3.41 to 4.03 Å [2 more Br at 4.51 Å]", "Sn": "6 Br at 2.72 to 3.43 Å [1 more Br at 3.67 Å]", "V": "6 Br (2 at 2.52, 2 at 2.54 and 2 at 2.61 Å) [VBr₆ octahedron]", "Br1": "1 V at 2.61 Å, 1 Sn at 2.84 Å (V–Br–Sn 87°) and 2 Rb at 3.66 and 4.03 Å", "Br2": "1 V at 2.52 Å, 2 Sn at 3.15 and 3.43 Å and 1 Rb at 3.41 Å", "Br3": "1 V at 2.54 Å, 1 Sn at 2.98 Å (V–Br–Sn 86°) and 1 Rb at 3.69 Å", "Br4": "2 Sn at 2.72 and 2.97 Å (100° apart) and 1 Rb at 3.52 Å"}, "shortest_distances_of_other_pairs_Å": {"Sn–V": 3.77}, "lowest_mixture_of_other_formulas": [{"formula": "SnBr2", "space_group": "Pnma", "share_of_atoms": 0.375, "formation_energy_eV_per_atom": -0.832, "structure_is_from": "the Materials Project"}, {"formula": "Rb2SnBr6", "space_group": "Fm-3m", "share_of_atoms": 0.375, "formation_energy_eV_per_atom": -1.399, "structure_is_from": "the Materials Project"}, {"formula": "VBr2", "space_group": "P-3m1", "share_of_atoms": 0.25, "formation_energy_eV_per_atom": -1.209, "structure_is_from": "the Materials Project"}], "energy_above_that_mixture_meV_per_atom": 40}, "structure": {"cell": {"a": 7.285, "b": 6.731, "c": 8.269, "alpha": 106.44, "beta": 90.39, "gamma": 89.8}, "sites": [["Rb", "1a", 0, 0, 0], ["Sn", "2i", 0.4408, 0.4802, 0.7366], ["V", "1g", 0, 0.5, 0.5], ["Br", "2i", 0.0648, 0.3901, 0.7738], ["Br", "2i", 0.2446, 0.2485, 0.352], ["Br", "2i", 0.2404, 0.7823, 0.5976], ["Br", "2i", 0.5734, 0.2294, 0.9578]], "relaxed_in": "r²SCAN+U+rVV10 (U = 1 eV on V)", "before_relaxation": {"source": "a calculated one from the Alexandria database", "space_group": "P-1", "cell": {"a": 7.525, "b": 7.632, "c": 8.199, "alpha": 105, "beta": 93.2, "gamma": 98.83}, "sites": [["Rb", "1a", 0, 0, 0], ["Sn", "2i", 0.4441, 0.4928, 0.7347], ["V", "1g", 0, 0.5, 0.5], ["Br", "2i", 0.092, 0.5569, 0.8189], ["Br", "2i", 0.1913, 0.2419, 0.4428], ["Br", "2i", 0.2783, 0.7265, 0.4867], ["Br", "2i", 0.4212, 0.2299, 0.9211]]}}, "notes_on_the_results": {"notes": ["The lowest orders that were compared lie within 1 meV per magnetic atom of each other, so in this method the crystal would order only below about 10 K, if at all, unless other pairs of spins couple more strongly.", "The crystal's relaxation moved far from the starting structure.", "Through its 6 Br, Sn shares a face with 1 V, edges with 2 Sn, and a corner with 1 V. Through its 6 Br, V shares faces with 2 Sn, and corners with 2 Sn. That count leaves out Rb.", "The formation energy is relative to bcc Rb, grey Sn, V's fitted energy and solid Br₂.", "The magnetic order is undecided, since the lowest states are too close to rank with confidence.", "The gap depends on the order: in r²SCAN+U+rVV10 and on the same k-points, another state, with opposed spins and no net moment, has a gap that is 0.06 eV wider.", "Occupations of the d shells' natural orbitals, out of 1 for each spin, with U = 1 eV on V: V, majority 0.99 × 2, 0.37, 0.25, 0.18 and minority 0.25, 0.21, 0.09, 0.06, 0.05.", "The electrons with a U may settle in several states, and this is the lowest that a search found in this cell.", "The band gap is indirect, from a point near k = (0.4, 0.13, −0.51) to Γ. Both edges of the gap belong to the majority spin. The least direct gap within one spin lies at a point near k = (0.44, 0.27, −0.41). Here k is in the reciprocal axes of the conventional cell."]}, "run_times": {"relaxation_and_ground_state": ["The learned potential PET-OMat, first guess at the structure, which DFT may not use (12 atoms): 8 s on 4 vCPUs (AMD EPYC).", "r²SCAN+U+rVV10 single point, 23 runs: from 10 s (12 atoms, 48 k-points, light settings) to 82 s (24 atoms, 60 k-points, spin-polarised) on 16 vCPUs (Intel Xeon), summing to 12 min.", "r²SCAN+U+rVV10 single point, 2 runs (12 atoms, 18 k-points, spin-polarised, light settings): 32 to 56 s each on 4 vCPUs (Intel Xeon).", "r²SCAN+U+rVV10 search for the lowest filling of the orbitals, 2 runs (12 atoms, 8 k-points, spin-polarised, light settings): 2.5 to 3.2 min each on 4 vCPUs (Intel Xeon).", "r²SCAN+U+rVV10 relaxation, 2 runs (12 atoms, spin-polarised): 27 s (48 k-points, 2 steps) and 66 s (3×3×3 k-mesh, 21 steps) on 16 vCPUs (Intel Xeon).", "r²SCAN+U+rVV10 single point with band energies, 3 runs (12 atoms, spin-polarised): from 21 s (36 k-points, bands at 19 k-points) to 54 s (120 k-points, bands at 186 k-points) on 16 vCPUs (Intel Xeon), summing to 1.9 min.", "r²SCAN+U+rVV10+SOC single point with band energies (12 atoms, 36 k-points, bands at 19 k-points): 74 s on 16 vCPUs (Intel Xeon).", "Together these used 5.1 vCPU-hours."]}}